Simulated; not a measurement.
{"formula": "BeBr2", "space_group": "Ibam", "property": "dielectric response", "method": {"name": "r²SCAN perturbation theory for the field, and r²SCAN+rVV10 finite displacements for the vibrations, at 0 K", "program": "dft", "known_error": "In our tests against measurements, in r²SCAN, electronic permittivities of main-group and closed-shell compounds were typically 4% too high (65 crystals), and static ones under 20 were 4% off (85, mostly measured at room temperature)."}, "notes": ["The indices and the reflectance, at normal incidence, hold well below the gap and above the vibrations, and the polarisability is by Clausius and Mossotti's relation. A single permittivity is a mean over directions, and the single index and the reflectance follow from the mean electronic permittivity. The principal indices are listed lowest first, and the birefringence is their spread.", "Tensors have x along a and y in the plane of a and b, and a Born tensor is that of the atom at its site's listed position, with a row for each direction of the field.", "The listed frequencies are harmonic, at Γ and transverse, with each degenerate set given once. Stability away from Γ wasn't calculated.", "The remaining notes are on the crystal's structure and ground state.", "The gap of a halide in r²SCAN+rVV10 is typically 25 to 35% too narrow, by our tests."], "caution": "The crystal's structure or ground state is in some doubt; see the notes after the results.", "values": {"static_permittivity": 4.03, "electronic_permittivity": 3.0, "ionic_permittivity": 1.03, "refractive_index": 1.73, "principal_refractive_indices": [1.694, 1.704, 1.798], "birefringence": 0.104, "reflectance_below_the_gap": 0.072, "electronic_polarisability_Å3_per_formula_unit": 7.5, "static_permittivity_tensor": [[3.37, 0, 0], [0, 3.39, 0], [0, 0, 5.33]], "electronic_permittivity_tensor": [[2.87, 0, 0], [0, 2.9, 0], [0, 0, 3.23]], "born_charges_e": [{"site": "Be", "mean": 1.64, "tensor": [[1.31, 0, 0], [0, 1.32, 0], [0, 0, 2.28]]}, {"site": "Br", "mean": -0.82, "tensor": [[-0.66, -0.39, 0], [-0.4, -0.66, 0], [0, 0, -1.14]]}], "infrared_active_frequencies_cm-1": [106, 108, 427, 509, 520], "permittivity_that_each_adds": [0.0, 0.0, 0.7, 0.17, 0.16], "other_optical_frequencies_cm-1": [54, 97, 109, 114, 168, 170, 204, 381, 381, 596], "highest_polar_longitudinal_frequency_cm-1": 561}, "structure": {"cell": {"a": 5.492, "b": 10.362, "c": 5.52}, "sites": [["Be", "4a", 0, 0, 0.25], ["Br", "8j", 0.2185, 0.1162, 0]], "relaxed_in": "r²SCAN+rVV10", "starting_structure": "a measured one from the Crystallography Open Database"}, "measured": ["The measured highest Raman-active phonon that isn't an LO mode is 585 cm⁻¹, by Raman spectroscopy (Müller et al., Dalton Transactions, 2018).", "A measured frequency includes anharmonicity, which a harmonic one leaves out, and a mode that the measurement doesn't see can lie higher."], "ground_state": {"method": "r²SCAN+rVV10", "program": "dft", "energy_above_hull_meV_per_atom": 0, "magnetic_order": "none"}, "notes_on_the_results": {"notes": ["Of the 1.03 that the ions add to the mean permittivity, 0.70 comes from the vibration at 427 cm⁻¹ (kinetic energy 95% Be), 0.17 from that at 509 cm⁻¹ (92% Be) and 0.16 from that at 520 cm⁻¹ (93% Be). The polar vibrations' mean frequency, weighted by what each adds and taken over inverse squares, is 450 cm⁻¹.", "The lowest optical vibration's kinetic energy is 100% Br, and the highest one's 97% Be.", "The structure's symmetry forbids piezoelectricity.", "The remaining notes are on the crystal's structure and ground state.", "Learned potentials relaxed some other structures of this formula and put them higher, and DFT didn't calculate them, so one may still be lower."]}, "run_times": {"this_property": ["r²SCAN+rVV10 finite-difference Γ-point phonons with their ground state (6 atoms, 72 k-points): 18 s on 16 vCPUs (AMD EPYC).", "r²SCAN DFPT permittivity and Born charges with their ground state (6 atoms, 72 k-points, further k-points of its own for the field's response): 9 s on 4 vCPUs (AMD EPYC).", "Together these used 5.4 vCPU-minutes."]}}